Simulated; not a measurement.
{"material": "a (001) superlattice of rutile TiO₂ and SnO₂, with 2 and 2 planes of cations in turn, stress-free", "wanted": "its energy against competing phases", "series": ["a (hkl) superlattice of rutile TiO₂ and SnO₂, with 2 and 2 planes of cations in turn, stress-free: the layers' plane changes", "a (001) superlattice of rutile TiO₂ and SnO₂, stress-free: the number of planes of each changes", "a (001) superlattice of rutile TiO₂ and another oxide, with 2 and 2 planes of cations in turn, stress-free: that oxide changes"], "method": "Plane-wave PAW DFT in VASP 6.6.1 (a patched build, r10), at 0 K and without spin, in a neutral periodic cell, Ti₄Sn₄O₁₆. It has a cutoff of 600 eV, mostly the GW potentials, a correction for Pulay stress, and 16 k-points, moved a quarter of a step off Γ. The learned potential PET-MAD searched for distortions from 34 shaken starts, and PBEsol relaxed its lowest minimum. Each functional relaxed the atoms and the lattice itself, and went on downhill wherever a vibration at Γ was unstable, alone or with a strain, whose stiffness was taken from the learned potential. So only distortions with this cell's period were tried. Each other phase has its own search and relaxations, in a cell and on a k-mesh of its own. HSE06's energies are for the r²SCAN+rVV10 structures, as PBEsol's on a fine k-mesh plus the hybrid's change from it on a coarse one.", "definitions": "A formula unit is that of the undoped host, TiO₂, with its share of any added or missing atoms. Energies have no zero-point or thermal part, and no surfaces. A cell's framework is the bonds of the cations on Ti's sites, up to 1.3 times each one's mean length. The cell counts as its phase while it keeps most of the ideal framework's bonds, gains few others, and keeps roughly its shape, so it may be tilted, distorted, or rebuilt around a dopant. Coordinations are Hoppe's effective ones. Other compounds of these elements, which weren't tried, may lie lower.", "known_errors": ["Against measurements, where the first method is judged by marks that were set beforehand.", "The enthalpy from undoped rutile to anatase, brookite and α-PbO₂-type TiO₂, in r²SCAN+rVV10, PBEsol, the LDA and HSE06: 3 changes are off by 169%, 287%, 240% and 305% of their mean size (mark 50%); the sign is right in 0, 0, 0 and 0 of 3 (mark 100%). That misses.", "No superlattice has a check against measurements.", "No energy of splitting has a check against measurements.", "In four cases, finer k-meshes moved these energies by up to 1.5 meV per formula unit (6% of that difference), and HSE06's by up to 4 meV (1% of that one).", "The learned potential slightly favours polar forms. Of the first 135 cells that were searched again from another seed, two ended lower, by 1 and 4 meV per formula unit. "], "a_formula_unit_could_split_into": {"rutile TiO₂": 0.5, "rutile SnO₂": 0.5}, "its energy over the compounds into which it could split, in meV per formula unit": {"r²SCAN+rVV10": 108.7, "PBEsol": 114.9, "LDA": 122.4, "HSE06": 109.9, "methods_agree_on_the_sign": "yes"}, "each_phase_in_r²SCAN+rVV10": {"rutile": {"space_group": "P-42_1m", "a_b_c_A": [4.66, 4.66, 3.093], "volume_per_formula_unit_A3": 33.57, "mean_bond_A_and_coordination": {"Ti": [1.964, 6.0], "Sn": [2.056, 6.0]}, "framework's_bonds": {"ideal": 48, "lost": 0, "new": 0}, "largest_shift_from_an_ideal_site_A": 0.08, "HSE06_gap_eV": 3.52}, "rutile TiO₂": {"space_group": "P4_2/mnm", "a_b_c_A": [4.584, 4.584, 2.951], "volume_per_formula_unit_A3": 31.0, "mean_bond_A_and_coordination": {"Ti": [1.954, 6.0]}, "framework's_bonds": {"ideal": 48, "lost": 0, "new": 0}, "largest_shift_from_an_ideal_site_A": 0.0, "HSE06_gap_eV": 3.4}, "rutile SnO₂": {"space_group": "P4_2/mnm", "a_b_c_A": [4.747, 4.747, 3.201], "volume_per_formula_unit_A3": 36.07, "mean_bond_A_and_coordination": {"Sn": [2.061, 6.0]}, "framework's_bonds": {"ideal": 48, "lost": 0, "new": 0}, "largest_shift_from_an_ideal_site_A": 0.01, "HSE06_gap_eV": 2.91}}, "run_times": ["a search with the learned potential PET-MAD, 3 runs (24 atoms): 56 to 82 s each on 16 vCPUs (AMD EPYC).", "PBEsol relaxation in VASP, 8 runs (24 atoms): 154 to 585 s each on 16 vCPUs (AMD EPYC, Intel Xeon).", "PBEsol forces on displaced atoms in VASP, 11 runs (24 atoms): 512 to 931 s each on 16 vCPUs (AMD EPYC, Intel Xeon).", "r²SCAN+rVV10 relaxation in VASP, 4 runs (24 atoms): 811 to 1,492 s each on 16 vCPUs (AMD EPYC).", "PBEsol permittivity and Born charges by perturbation theory in VASP, 4 runs (24 atoms): 1,226 to 1,866 s each on 16 vCPUs (AMD EPYC).", "r²SCAN+rVV10 forces on displaced atoms in VASP, 6 runs (24 atoms): 703 to 854 s each on 16 vCPUs (Intel Xeon).", "r²SCAN+rVV10 relaxation under constant forces in VASP (24 atoms): 1,108 s on 16 vCPUs (AMD EPYC).", "r²SCAN+rVV10 levels on a fine mesh in VASP (24 atoms): 399 s on 16 vCPUs (Intel Xeon).", "PBEsol relaxation under constant forces in VASP (24 atoms): 194 s on 16 vCPUs (Intel Xeon).", "PBEsol levels on a fine mesh in VASP, 4 runs (24 atoms): 184 to 295 s each on 16 vCPUs (AMD EPYC, Intel Xeon).", "LDA relaxation in VASP, 3 runs (24 atoms): 264 to 877 s each on 16 vCPUs (AMD EPYC).", "LDA forces on displaced atoms in VASP, 3 runs (24 atoms): 286 to 666 s each on 16 vCPUs (AMD EPYC, Intel Xeon).", "LDA permittivity and Born charges by perturbation theory in VASP (24 atoms): 1,271 s on 16 vCPUs (Intel Xeon).", "LDA relaxation under constant forces in VASP (24 atoms): 261 s on 16 vCPUs (AMD EPYC).", "LDA levels on a fine mesh in VASP (24 atoms): 398 s on 16 vCPUs (AMD EPYC).", "HSE06 single point in VASP, 3 runs (24 atoms): 610 to 667 s each on 32 vCPUs (AMD EPYC, Intel Xeon).", "dielectric-dependent hybrid single point in VASP (24 atoms): 689 s on 32 vCPUs (Intel Xeon).", "r²SCAN+rVV10 permittivity and Born charges in finite fields in VASP (24 atoms): 2,180 s on 32 vCPUs (AMD EPYC)."]}